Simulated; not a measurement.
{"formula": "Mg5Ir2AgIn2", "space_group": "P4/mbm", "property": "electric field gradients and quadrupole couplings", "method": {"name": "r²SCAN", "program": "dft", "known_error": "These runs use's own PAW data, which differ from the ground state's."}, "notes": ["The gradients are for atoms at rest. Vzz is the tensor's principal value of largest size. A coupling is the size of eQVzz/h, for the isotope's tabulated quadrupole moment Q (Stone, IAEA, INDC(NDS)-0833, 2021). A site's number counts its element's sites in the structure's order.", "Spin–orbit coupling is left out, which can move the gradients at and beside Ir and In. In our tests it moved some heavy elements' by next to nothing, and Bi's in Bi₂Se₃ by over half."], "caution": "Some of these results are doubtful; see the notes after them.", "values": {"sites": {"Mg1": {"Vzz_1e21_V_per_m2": 3.42, "asymmetry": 0.13, "isotope": "25Mg", "quadrupole_coupling_size_MHz": 16.4, "highest_NQR_line_MHz": 4.92}, "Mg2": {"Vzz_1e21_V_per_m2": 2.22, "asymmetry": 0.15, "isotope": "25Mg", "quadrupole_coupling_size_MHz": 10.7, "highest_NQR_line_MHz": 3.2}, "Ir": {"Vzz_1e21_V_per_m2": 4.83, "asymmetry": 0.3, "Vzz_axis": "along c", "isotope": "191Ir", "quadrupole_coupling_size_MHz": 95.2, "highest_NQR_line_MHz": 48.3}, "Ag": {"Vzz_1e21_V_per_m2": -4.01, "asymmetry": 0.0}, "In": {"Vzz_1e21_V_per_m2": -20.9, "asymmetry": 0.29, "isotope": "115In", "quadrupole_coupling_size_MHz": 390, "highest_NQR_line_MHz": 64.6}}}, "structure": {"cell": {"a": 9.529, "c": 4.169}, "sites": [["Mg", "2c", 0, 0.5, 0.5], ["Mg", "8j", 0.0784, 0.2059, 0.5], ["Ir", "4g", 0.3789, 0.8789, 0], ["Ag", "2a", 0, 0, 0], ["In", "4g", 0.172, 0.672, 0]], "relaxed_in": "r²SCAN", "starting_structure": "a calculated one from the Alexandria database"}, "ground_state": {"method": "r²SCAN", "program": "dft", "energy_above_hull_meV_per_atom": 100, "magnetic_order": "none"}, "notes_on_the_results": {"notes": ["By Löwdin's projections in the DFT code, Ir's d orbitals hold 8.61 electrons, and dxy + dx²−y² − (dxz + dyz)/2 − dz² is −0.17, with z along the axis of Vzz. These counts move charge from anions to cations, so they compare only between sites with like neighbours, and to about 0.03 electron. A positive imbalance makes Vzz more positive, but uneven p orbitals, which aren't counted, often outweigh it.", "The gradient at Ir is less sure than the known error says.", "At Mg1, Mg2, Ag and In, a coarser mesh of k-points may change the gradient by up to a quarter, or by 0.04 × 10²¹ V/m² where it is small."]}, "run_times": {"this_property": ["r²SCAN single point with electric field gradients (20 atoms, 500 k-points): 2.9 min on 4 vCPUs (Intel Xeon).", "r²SCAN single point with electric field gradients on a coarser k-mesh as a check (20 atoms, 224 k-points): 88 s on 4 vCPUs (Intel Xeon).", "r²SCAN single point (20 atoms, 224 k-points): 25 s on 16 vCPUs (Intel Xeon).", "Together these used 24 vCPU-minutes."]}}